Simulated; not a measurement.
{"formula": "Ag2GaAlSe4", "space_group": "I-4", "property": "quasiparticle band gap", "method": {"name": "G₀W₀ from r²SCAN with the DFT code's correction for the incomplete basis, without phonons or spin–orbit coupling, but for the values that name the coupling", "program": "The DFT code, with the basis correction from", "known_error": "In our tests on 29 compounds of Ag, G₀W₀ from r²SCAN with the basis correction and the self-energy's diagonal alone missed 16 measured band gaps by 0.2 eV on average (by 7% in the median) and by 0.4 at worst, and was too wide in 4 and too narrow in 12. It lay from 0.27 eV below to 0.70 eV above the 13 measured optical gaps, which excitons can lower, and differed from them by 9% in the median. Spin–orbit coupling was included in those tests."}, "notes": ["For the gap with spin–orbit coupling, each band edge is moved as the coupling moves it in r²SCAN."], "values": {"band_gap_eV": 2.22, "gap_type": "direct", "valence_top_at": "Γ", "conduction_bottom_at": "Γ", "least_direct_gap_eV": 2.22, "numerical_error_eV": 0.25, "quasiparticle_weight_at_valence_top": 0.77, "quasiparticle_weight_at_conduction_bottom": 0.8, "gap_between_the_same_states_in_r²SCAN_eV": 1.34, "gap_between_the_same_states_with_bare_exchange_eV": 7.8, "band_gap_with_spin_orbit_eV": 2.19, "least_direct_gap_with_spin_orbit_eV": 2.19}, "structure": {"cell": {"a": 5.985, "c": 10.886}, "sites": [["Ag", "2a", 0, 0, 0], ["Ag", "2c", 0, 0.5, 0.25], ["Ga", "2b", 0, 0, 0.5], ["Al", "2d", 0, 0.5, 0.75], ["Se", "8g", 0.2163, 0.2509, 0.6259]], "relaxed_in": "r²SCAN+rVV10", "starting_structure": "a calculated one from the Open Quantum Materials Database"}, "ground_state": {"method": "r²SCAN+rVV10", "program": "dft", "energy_above_hull_meV_per_atom": 1, "band_gap_eV": 1.3, "magnetic_order": "none"}, "notes_on_the_results": {"notes": ["G₀W₀ starts from r²SCAN without rVV10, whose gap on this structure is 1.34 eV.", "On 64 k-points, with the screening and the empty bands cut off at 100 eV, G₀W₀'s gap is an unconverged 1.95 eV between the final edge states. Extrapolating the mesh, from 32 and 64 points, changes that by +0.02 eV. The DFT code's own correction for the incomplete basis, taken from two further runs on that finer mesh, one without it and one with it and with the program's own choice of bands and screening cutoff, changes it by +0.25 eV. The numerical error is about ±0.25 eV, mostly from the basis. The basis's share of that error isn't measured for this crystal, but is taken as 40% of the correction, and at least 0.25 eV.", "The compact d levels of Ag converge very slowly with the basis in GW, so where they form a band edge, the gap rests on the DFT code's correction for that basis, and may be off by a few tenths of an eV.", "As is usual, this G₀W₀ takes only the self-energy's diagonal, and linearises the quasiparticle equation. The weights Z are from the runs without the basis correction.", "The DFT code gives the quasiparticle levels and their correction for the basis, and our own scripts extrapolate them in k-points and interpolate them onto a denser mesh of k-points."]}, "run_times": {"this_property": ["G₀W₀@r²SCAN quasiparticle energies with their ground state (8 atoms, 32 k-points, 502 bands, 100 eV screening cutoff): 33 s on 4 vCPUs (AMD EPYC).", "G₀W₀@r²SCAN quasiparticle energies with their ground state (8 atoms, 4×4×4 k-mesh, 502 bands, 100 eV screening cutoff): 23 s on 16 vCPUs (AMD EPYC).", "r²SCAN+rVV10 single point with band energies, 2 runs (8 atoms, 4×4×4 k-mesh): 8 s (bands at 1 k-point) and 14 s (bands at 11 k-points) on 4 vCPUs (AMD EPYC).", "G₀W₀@r²SCAN quasiparticle energies without the basis correction, with their ground state (8 atoms, 4×4×4 k-mesh, 502 bands, 100 eV screening cutoff): 2.6 min on 4 vCPUs (Intel Xeon).", "G₀W₀@r²SCAN quasiparticle energies with the basis correction, with their ground state (8 atoms, 4×4×4 k-mesh, 319 bands, 100 eV screening cutoff): 2.9 min on 4 vCPUs (Intel Xeon).", "r²SCAN single point, 2 runs (8 atoms): 8 s (4×4×4 k-mesh) and 15 s (200 k-points) on 4 vCPUs (AMD EPYC).", "r²SCAN single point with band energies, 2 runs (8 atoms, 4×4×4 k-mesh): 9 s (bands at 3 k-points) and 21 s (bands at 62 k-points) on 4 vCPUs (AMD EPYC).", "r²SCAN+SOC single point with band energies (8 atoms, 4×4×4 k-mesh, with a search for the band edges over many further k-points): 11 s on 16 vCPUs (AMD EPYC).", "r²SCAN single point with band energies (8 atoms, 4×4×4 k-mesh, bands at 1 k-point): 8 s on 4 vCPUs (AMD EPYC).", "Together these used 39 vCPU-minutes."]}}